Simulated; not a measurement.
{"formula": "NaCuHfSeS2", "space_group": "Cmcm", "property": "effective masses", "method": {"name": "r²SCAN without spin–orbit coupling or phonons, as the bare bands' conductivity masses, averaged over each edge's carriers at 300 K", "program": "The DFT code and BoltzTraP2 26.3.1"}, "notes": ["A carrier's mass is the harmonic mean over directions.", "The distance to the next band is the least at one k-point, among the states within 0.1 eV of the edge.", "Values are capped at 50 mₑ. A heavier mass is only rough, and the interpolation's noise can make it far too light.", "Coordinates of k are in the reciprocal axes of the conventional cell.", "The remaining notes are on the crystal's structure and ground state.", "r²SCAN puts Cu's and Ag's filled d levels too high, so such a compound's gap is typically 0.6 to 1.1 eV too narrow, and can close."], "caution": "Some of these results are doubtful; see the notes after them.", "structure": {"cell": {"a": 3.708, "b": 13.262, "c": 9.959}, "sites": [["Na", "4c", 0, 0.2347, 0.25], ["Cu", "4c", 0, 0.5302, 0.25], ["Hf", "4a", 0, 0, 0], ["Se", "4c", 0, 0.9125, 0.25], ["S", "8f", 0, 0.3748, 0.5613]], "relaxed_in": "r²SCAN", "starting_structure": "a calculated one from the Open Quantum Materials Database"}, "values": {"electron_mass_mₑ": 0.69, "electron_masses_by_direction_mₑ": {"along a": 0.26, "along c": 3.5, "along b": 4.9}, "electron_density_of_states_mass_mₑ": 1.4, "effective_density_of_conduction_states_at_300_K_per_cm3": 3.9e+19, "conduction_bottom_at": "zone-boundary point k = (0, 1, 0)", "distance_to_the_next_conduction_band_eV": 0.0, "hole_mass_mₑ": 0.55, "hole_masses_by_direction_mₑ": {"along a": 0.24, "along c": 0.78, "along b": "over 50"}, "hole_density_of_states_mass_mₑ": 1.7, "effective_density_of_valence_states_at_300_K_per_cm3": 5.4e+19, "valence_top_at": "zone-boundary point k = (0, 1, 0)", "distance_to_the_next_valence_band_eV": 0.27}, "ground_state": {"method": "r²SCAN", "program": "dft", "energy_above_hull_meV_per_atom": 16, "magnetic_order": "none"}, "notes_on_the_results": {"notes": ["Holes, whose edge lies at the zone-boundary point k = (0, 1, 0): 0.24 mₑ along a, 0.78 along c and 250 along b, with a harmonic mean of 0.55. Their density-of-states mass, with all bands and valleys, is 1.67 mₑ. At the edge's own wavevector, the next band lies 0.40 eV lower. Among the states within 0.1 eV of the edge, that vertical distance falls to about 0.27 eV.", "The gap of these bands, 0.70 eV, is well under HSE06's with spin–orbit coupling, 1.22, so a light band's mass is probably too light."], "on_the_method": {"known_error": "These bands' gap is far from HSE06's, which our tests don't cover, and a light band's mass can then be off by a factor of two or more."}}, "run_times": {"this_property": ["r²SCAN single point with band energies, 6 runs (12 atoms, 120 k-points): from 9 s (bands at 249 k-points) to 20 s (bands at 320 k-points) on 16 vCPUs, summing to 92 s.", "BoltzTraP2, band interpolation and Boltzmann transport (12 atoms, 4 bands, 720 irreducible k-points): 37 s on 4 vCPUs (AMD EPYC).", "Together these used 27 vCPU-minutes."]}}